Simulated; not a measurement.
{"formula": "Cs3Au2O4", "space_group": "C2", "property": "band gap", "method": {"name": "HSE06, without phonons or spin–orbit coupling, but for the values that name the coupling", "program": "dft", "known_error": "In our one test on a compound with trivalent Cu, Ag or Au, the mixed-valent AgO, HSE06's gap was a few tenths of an eV narrower than the measured one, though it often overstates other metals' gaps between d levels."}, "notes": ["If this gap lies between the filled and the empty d levels of Au, excitations within that shell can absorb light far below it.", "HSE06's band edges were sought on its k-mesh, at points where the ground state's bands lie at or near their edges, and where its own levels pointed to a narrower gap. So a place that symmetry doesn't fix is usually taken from those bands, and is only rough.", "The change that spin–orbit coupling makes to the gap is from HSE06 made self-consistent with it.", "Coordinates of k are in the reciprocal axes of the conventional cell."], "structure": {"cell": {"a": 6.698, "b": 10.364, "c": 12.478, "beta": 95.93}, "sites": [["Cs", "2a", 0, 0, 0], ["Cs", "2b", 0, 0.3936, 0.5], ["Cs", "4c", 0.0531, 0.0336, 0.6697], ["Cs", "4c", 0.0666, 0.3434, 0.8223], ["Au", "2a", 0, 0.6296, 0], ["Au", "2b", 0, 0.75, 0.5], ["Au", "4c", 0.0618, 0.6826, 0.737], ["O", "4c", 0.121, 0.6254, 0.1547], ["O", "4c", 0.1667, 0.7537, 0.3735], ["O", "4c", 0.2048, 0.1133, 0.1754], ["O", "4c", 0.2278, 0.7461, 0.6191]], "relaxed_in": "r²SCAN", "starting_structure": "a guess, made by putting other elements into another crystal's structure, and relaxing or resizing it with learned potentials"}, "values": {"band_gap_eV": 2.89, "gap_type": "indirect", "valence_top_at": "Γ", "conduction_bottom_at": "near k = (0.52, 0, −0.5)", "least_direct_gap_eV": 2.96, "least_direct_gap_at": "near k = (0.52, 0, −0.5)", "band_gap_with_spin_orbit_eV": 2.87, "least_direct_gap_with_spin_orbit_eV": 2.9}, "ground_state": {"method": "r²SCAN", "program": "dft", "energy_above_hull_meV_per_atom": 0, "band_gap_eV": 1.66, "band_gap_with_spin_orbit_eV": 1.65, "magnetic_order": "none"}, "notes_on_the_results": {"notes": ["In hindsight, the test on AgO probably shows no error of HSE06's."]}, "run_times": {"this_property": ["HSE06 single point with band energies, 2 runs (18 atoms): 18 s (12 k-points, bands at 1 k-point) and 29 s (30 k-points, bands at 6 k-points) on 16 vCPUs (AMD EPYC).", "HSE06+SOC single point with band energies (18 atoms, 12 k-points, bands at 1 k-point): 2.4 min on 32 vCPUs (Intel Xeon).", "Together these used 88 vCPU-minutes."]}}